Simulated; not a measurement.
{"formula": "EuLuAuTe3", "space_group": "P2_1/m", "property": "band gap", "method": {"name": "HSE06, without phonons or spin–orbit coupling", "program": "our DFT code", "known_error": "In our tests on three rock-salt chalcogenides of divalent europium, HSE06's gap was 1 to 1.5 eV narrower than the measured one, and we have no test on its other compounds."}, "notes": ["The least direct gap is taken within one spin.", "With divalent europium this gap depends on the code: VASP's is usually about 0.3 eV narrower than our DFT code's.", "Spin–orbit coupling, which is left out, may narrow or close this gap.", "In our tests on 257 tellurides, it took 0.2 eV off the gap in the median, and up to 0.6.", "HSE06 with spin–orbit coupling isn't set up here for magnets.", "Coordinates of k are in the reciprocal axes of the conventional cell.", "The remaining notes are on the crystal's structure and ground state.", "r²SCAN can make the volume of a compound of divalent Eu 5% too small."], "caution": "The crystal's structure or ground state is in some doubt; see the notes after the results.", "values": {"band_gap_eV": 0.41, "gap_type": "indirect", "valence_top_at": "Γ", "conduction_bottom_at": "zone-boundary point k = (0, 0, 0.5)", "least_direct_gap_eV": 0.44, "least_direct_gap_at": "Γ", "band_gap_with_spin_orbit_eV": null}, "structure": {"cell": {"a": 8.274, "b": 4.269, "c": 10.156, "beta": 103.89}, "sites": [["Eu", "2e", 0.2162, 0.25, 0.2838], ["Lu", "2e", 0.6826, 0.25, 0.1702], ["Au", "2e", 0.0928, 0.25, 0.5862], ["Te", "2e", 0.0721, 0.25, 0.855], ["Te", "2e", 0.5806, 0.25, 0.8597], ["Te", "2e", 0.7049, 0.25, 0.4674]], "relaxed_in": "r²SCAN+rVV10", "starting_structure": "a calculated one from the Open Quantum Materials Database"}, "ground_state": {"method": "r²SCAN+rVV10", "program": "our DFT code", "energy_above_hull_meV_per_atom": 9, "band_gap_eV": 0.0, "band_gap_with_spin_orbit_eV": 0.0, "magnetic_order": "ferromagnetic", "kind_of_order_is_decided_in_this_method": false}, "notes_on_the_results": {"notes": ["Both edges belong to the majority spin.", "The remaining notes are on the crystal's structure and ground state.", "The magnetic order is undecided, since the lowest states are too close to rank with confidence.", "r²SCAN puts europium's filled 4f states too high, which often closes a gap, and then makes its magnetic order unreliable. In that functional the crystal's electrons nearly fill whole bands, so the real one may well be a semiconductor.", "Spin–orbit coupling takes the ground state's density of states at the Fermi level from 0.23 to 0.68 per eV per atom. So large a change may come from a sharp peak, and is then unreliable.", "r²SCAN+rVV10 can choose the wrong magnetic order in a metal."]}, "run_times": {"this_property": ["Our DFT code, HSE06 single point with band energies, 2 runs (12 atoms, 48 k-points, spin-polarised): 2.5 min (bands at 5 k-points) and 3.6 min (bands at 8 k-points) on 16 vCPUs (Intel Xeon).", "Our DFT code, HSE06 single point with band energies (12 atoms, 48 k-points, bands at 8 k-points, spin-polarised): 1.9 min on 32 vCPUs (Intel Xeon).", "Our DFT code, PBEsol+U single point, 2 runs (12 atoms, 8 k-points, spin-polarised): 15 to 16 s each on 4 vCPUs (Intel Xeon).", "Our DFT code, PBEsol+U search for the lowest filling of the orbitals (12 atoms, 8 k-points, spin-polarised, light settings): 86 s on 4 vCPUs (Intel Xeon).", "Together these used 2.8 vCPU-hours."]}}